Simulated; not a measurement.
{"formula": "YPd4In3", "space_group": "P4/mmm", "property": "plasma frequency and Fermi velocity", "method": {"name": "r²SCAN", "program": "Our DFT code and BoltzTraP2 26.3.1", "known_error": "In our tests on 28 metals, its plasma frequencies missed the measured ones by 13% in the median and were mostly too high, most of all in the magnets Fe and FeSn, at 1.7 and 2.6 times the measured."}, "notes": ["BoltzTraP2 interpolated the bands from 354 irreducible k-points. The sums over the Fermi surface are at 300 K, without spin–orbit coupling. The plasma frequency is Drude's, unscreened. All electrons are taken to have one mean free path λ, which isn't calculated. Correlations that make electrons heavier are left out."], "structure": {"cell": {"a": 4.683, "c": 6.706}, "sites": [["Y", "1a", 0, 0, 0], ["Pd", "4i", 0, 0.5, 0.2652], ["In", "1b", 0, 0, 0.5], ["In", "1c", 0.5, 0.5, 0], ["In", "1d", 0.5, 0.5, 0.5]], "relaxed_in": "r²SCAN", "starting_structure": "a calculated one from the Alexandria database"}, "values": {"plasma_frequency_eV": 5.98, "rms_fermi_velocity_1e5_m_per_s": 7.9, "resistivity_times_mean_free_path_1e-16_ohm_m2": 11.1, "lowest_plasma_frequency_eV": 5.9, "highest_plasma_frequency_eV": 6.02, "resistivity_times_mean_free_path_along_best_axis_1e-16_ohm_m2": 11.0, "resistivity_times_mean_free_path_along_worst_axis_1e-16_ohm_m2": 11.1}, "ground_state": {"method": "r²SCAN", "program": "our DFT code", "energy_above_hull_meV_per_atom": 33, "magnetic_order": "none"}, "repeats": [{"of": "a sum over the Fermi surface", "report": ["Fermi surface at 300 K, on the structure that our DFT code relaxed, by BoltzTraP2 on VASP's bands in r²SCAN without spin–orbit coupling.", "The plasma frequency is 6.03 eV in the ab plane and 5.91 along c, with a root mean square of 5.99. The root-mean-square velocity is 7.92 × 10⁵ m/s. On its own k-mesh and at 300 K, this sum has 0.40 states per eV and atom at the Fermi level.", "With one mean free path for all electrons, the resistivity times that path is 11.0 × 10⁻¹⁶ Ω m² in the ab plane and 11.1 along c, with a harmonic mean of 11.1.", "Each run chooses its own uniform k-mesh, which here has 3,872 points, so part of any difference from another run may be the mesh's."], "run_times": {"this_calculation": ["BoltzTraP2, band interpolation and Boltzmann transport, 3 runs (8 atoms, 4 bands): from 7 s (60 irreducible k-points) to 10 s (354 irreducible k-points) on 4 vCPUs (Intel Xeon), summing to 25 s."]}}], "notes_on_the_results": {"notes": ["The plasma frequency is 6.02 eV in the ab plane and 5.90 along c, with a root mean square of 5.98. On their own k-mesh, these sums have 0.40 states per eV and atom at the Fermi level.", "The resistivity times λ is 11.0 × 10⁻¹⁶ Ω m² in the ab plane and 11.1 along c, with a harmonic mean of 11.1."]}, "run_times": {"this_property": ["Our DFT code, r²SCAN single point with band energies, 2 runs (8 atoms, 294 k-points): 13 s (bands at 60 k-points) and 15 s (bands at 144 k-points) on 4 vCPUs (AMD EPYC).", "Our DFT code, r²SCAN single point with band energies, 3 runs (8 atoms, 294 k-points): from 12 s (bands at 354 k-points) to 15 s (bands at 320 k-points) on 16 vCPUs (AMD EPYC), summing to 41 s.", "BoltzTraP2, band interpolation and Boltzmann transport, 3 runs (8 atoms): from 7 s (4 bands, 60 irreducible k-points) to 8 s (4 bands, 354 irreducible k-points) on 4 vCPUs (Intel Xeon), summing to 23 s.", "Together these used 14 vCPU-minutes."]}}